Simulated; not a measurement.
{"property": "binding of a point defect to a dislocation", "host": "Si", "host_structure": "diamond-cubic", "dislocation": "Frank partial of interstitial type", "burgers_vector": "1/3⟨111⟩, 3.14 Å long", "line": "⟨110⟩", "fault_plane": "{111}", "form": "5/7 ring, with every atom fourfold (rings as seen along the line)", "defect": "interstitial As", "series": ["Interstitials at the Frank partial of interstitial type in Si, by defect", "Interstitial As at the dislocations of Si, by dislocation", "Interstitial As at the Frank partial of interstitial type in diamond-cubic elements, by host"], "definition": "The defect's energy in the perfect crystal less that at its best place found at the core, each over the same cell without it, so that a positive value means attraction. The defect is defined by the atoms added and removed, and may take any shape. The main value has the Fermi level at the middle of each method's own gap, and on each side the charge that HSE06 makes stable there, among those found. The cores' own bands keep their filling.", "cell": "A periodic cell of 624 atoms, 15.4 Å long along the line, has two straight dislocations of opposite sign, joined by a ribbon of extrinsic stacking fault. Each lies 19 Å from the nearest other, and the cell was strained to cancel its mean stress, except along the line. One dislocation takes the defect.", "method": "Plane-wave PAW DFT in our DFT code, at 0 K, with no vibrations or spin–orbit coupling. Every run has a cutoff of 330 eV (the middle of its fade, and below the program's default for many elements) and Gaussian smearing of 0.01 eV. r²SCAN relaxed the structures, at its own lattice. The values in HSE06 and a dielectric-dependent r²SCAN hybrid (8.5% exact exchange, which is 1/ε∞ in r²SCAN) are single points on those. Each supercell's energy follows our DFT code's search for lower electronic states, magnetic ones included. The reference is a perfect supercell of 576 atoms with the same length along the line. Forces are under 0.02 eV/Å, at the k-point (¼, ¼, ¼). Charged cells have Kumagai and Oba's correction, with r²SCAN's static permittivity (a mean of 11.7), and the two cells are aligned by the potential at the atoms farthest from the cores. A charge counts only where our own test finds its carriers bound to the defect, and not spread through the cell or along a core. A carrier that only a hybrid's own relaxation would trap is missed.", "search": "At the core the learned potential PET-MAD made 96 relaxations, from unlike hollows and other places and from random leaps. At each charge of the main search another learned potential relaxed 76 starts. In 144 more in all, the interstitial had changed places with a near atom. DFT relaxed 14 structures: the lowest of those, and at other charges its own lowest. The perfect crystal was searched likewise, with 28 in DFT.", "known_errors": "This kind of calculation missed its small check against measurements. In Si, r²SCAN binds neutral O 44% and neutral B 90% more strongly than measured, and neutral Au 53% more weakly, though measurements average over sites. A weaker check of sites, mostly against images of nitride alloys, passed with 9 of 10: in eight cases in GaN, AlN and diamond (four from one experiment) r²SCAN puts the solute on the observed side of the core, as its size alone would, and in GaN it picks the dislocation that gathers more Al, but not the one that gathers more Mg. Binding energies in other hosts, and the charge levels, are unchecked. In 15 repeats, a cell with 1.8 times the atoms changed r²SCAN's binding by 0.025 eV (3%) on average, and by up to 0.08 eV (20%) for a charged dopant in GaAs. In 5, a longer line changed it by 0.016 eV (1%) on average. In 29 random cases, two searches from different seeds, one twice as wide and neither with exchanges of atoms, gave main values within 0.05 eV in 25. For a vacancy and an interstitial in SiC they differed by 0.6 and 0.7 eV (19 and 66%). In 6 cases the energy at some charge differed by over 0.1 eV, so the other charges and the levels are less sure. On 67 bindings in 14 semiconductors, r²SCAN in VASP differed by 0.024 eV (2%) on average, and at most by 0.18 eV (43%), for Cu in InP. That leaves out five in which VASP ended in another spin state, and those in which it gave no value. In 58 tests of r²SCAN, PBEsol and RPBE on small cells, these settings gave forces within 0.5% of those at 600 eV with the default cores.", "charge": {"at_the_core": 1, "in_the_perfect_crystal": 0}, "binding_energy_eV": {"r²SCAN": 2.71, "HSE06": 2.8, "dielectric-dependent r²SCAN hybrid": 2.8}, "agreement": "All find attraction. They span 0.09 eV, or 3% of their mean size.", "by_charge": {"+3": {"r²SCAN at the core": "not calculated", "r²SCAN in the perfect crystal": "4 Si at 2.42–2.43 Å, 0.0 μB"}, "+2": {"r²SCAN at the core": "not calculated", "r²SCAN in the perfect crystal": "4 Si at 2.42 Å, 1.0 μB"}, "+1": {"r²SCAN at the core": "4 Si at 2.37–2.43 Å, 0.0 μB", "r²SCAN in the perfect crystal": "3 Si at 2.22–2.35 Å, 0.0 μB", "binding_eV": {"r²SCAN": 2.95, "HSE06": 2.97}}, "0": {"r²SCAN at the core": "3 Si at 2.29–2.73 Å, 1.0 μB", "r²SCAN in the perfect crystal": "4 Si at 2.27–2.81 Å, 1.0 μB", "binding_eV": {"r²SCAN": 2.67, "HSE06": 2.66}}, "−1": {"r²SCAN at the core": "3 Si at 2.27–2.77 Å, 0.0 μB", "r²SCAN in the perfect crystal": "4 Si at 2.26–2.62 Å, 0.0 μB", "binding_eV": {"r²SCAN": 2.61, "HSE06": 2.63}}, "−3": {"r²SCAN at the core": "leaves electrons in a band", "r²SCAN in the perfect crystal": "not calculated"}}, "charge_levels": {"about": "Transitions between the charges that count, in eV above the perfect crystal's valence edge, so with no shallow, hydrogen-like ones. HSE06 has only the charges that r²SCAN makes stable, or nearly so, in or near its gap, at the core or in the crystal. The core's are given only within the window in which the clean core stays neutral, as judged by the clean array's bands and by opening a bond to trap two carriers.", "r²SCAN": {"crystal's_gap": 0.77, "in_the_perfect_crystal": {"+3/0": 0.16, "0/−1": 0.51}, "window": [0.16, 0.42], "at_the_core": "none found", "binding_eV_with_the_Fermi_level_at_the_window's_ends": [2.93, 2.67]}, "HSE06": {"crystal's_gap": 1.15, "in_the_perfect_crystal": {"+3/+1": 0.35, "+1/0": 0.4, "0/−1": 0.81}, "window": [0.19, 0.8], "at_the_core": {"+1/0": 0.71}, "binding_eV_with_the_Fermi_level_at_the_window's_ends": [2.66, 2.66]}}, "by_place": {"about": "r²SCAN's binding at each unlike place that it relaxed, with the charge −1 there and in the perfect crystal. It leaves out 1 where the defect didn't hold that charge or the other dislocation changed, which may be lower.", "columns": ["x from the core's middle (Å)", "y", "the clean site's volume (% over the crystal's)", "nearest atoms", "binding (eV)"], "rows": [[-2.2, 1.2, 5.1, "3 Si at 2.27–2.77 Å", 2.61], [-1.7, -1.7, 3.7, "4 Si at 2.33–2.88 Å", 2.59], [-2.4, 1.1, 4.4, "3 Si at 2.27–2.78 Å", 2.55]]}, "structures_in_r²SCAN": {"about": "Of the main states. Atoms are given in Å from the guest, with z along the line, and at the core y normal to {111}. The crystal's nearest neighbours are 2.36 Å apart. An interstitial's clean site is the six nearest atoms of the clean cell. A Löwdin charge depends on its basis, and suits only a comparison of the two places.", "clean_core": {"period_ang": 3.85, "in_7.70_ang_of_line": {"rings_of_3_4_5_or_7_atoms": {"5": 4, "7": 6}, "atoms_without_their_four_usual_neighbours": {}}, "shortest_and_longest_bonds_ang": {"Si–Si": [2.26, 2.54]}, "least_and_greatest_bond_angle_deg": [86, 133]}, "at_the_core": {"ang_from_the_core's_middle": 1.7, "side": "away from the extra half-plane (stretched)", "clean_site's_Voronoi_volume_percent_over_the_crystal's": 2.4, "electron's_potential_energy_at_the_clean_site_over_the_far_atoms'_eV": -0.15, "nearest_atoms": "4 Si at 2.37–2.43 Å", "host_atoms_that_moved_over_0.3_bonds": 1, "Lowdin_charge_e": -0.01, "moment_added_to_the_cell_muB": 0.0, "charge_correction_eV": 0.06, "atoms": ["As 0.00 0.00 0.00", "Si -1.44 -1.88 0.06", "Si -1.21 2.02 -0.40", "Si 1.33 -1.47 -1.38", "Si 1.96 0.24 1.42", "Si 0.87 3.11 -0.48", "Si -0.44 -2.45 2.15", "Si -0.61 -2.47 -2.09", "Si 1.93 2.53 1.53", "Si 2.08 0.04 -2.93", "Si 1.52 -1.37 3.02", "Si -2.53 2.28 1.58", "Si 1.92 2.34 -2.46", "Si -1.37 1.45 3.49", "Si -2.53 2.31 -2.34"]}, "in_the_perfect_crystal": {"nearest_atoms": "4 Si at 2.27–2.81 Å", "host_atoms_that_moved_over_0.3_bonds": 1, "Lowdin_charge_e": -0.05, "moment_added_to_the_cell_muB": 1.0, "guest's_Hirshfeld_moment_muB": 0.35, "relaxation_volume_from_the_cell's_pressure_ang3": 19.8, "atoms": ["As 0.00 0.00 0.00", "Si -2.00 -0.03 1.07", "Si 1.68 1.19 0.96", "Si 2.49 0.24 -1.06", "Si -1.30 -2.30 0.98", "Si -2.46 0.97 -1.02", "Si -0.03 -2.91 -0.94", "Si -1.13 0.20 -2.85", "Si 2.23 -2.13 -0.97", "Si 1.13 0.98 -2.87", "Si 2.31 0.20 2.95", "Si 1.16 3.44 0.97", "Si -1.14 -2.15 -2.88", "Si -2.37 1.04 3.05", "Si -0.05 -2.92 2.89", "Si -2.26 3.32 -0.94", "Si 2.19 -2.15 2.86", "Si -0.02 4.10 -0.97"]}}, "run_times": ["r²SCAN relaxation of the host alone in the dipole's cell, with a search for lower electronic states, in our DFT code (624 atoms): 403 s on 32 vCPUs (AMD EPYC).", "a search of a defect's sites and shapes, with the learned potential PET-MAD, 2 runs (576 to 624 atoms): 301 to 674 s each on 16 vCPUs (AMD EPYC, Intel Xeon).", "r²SCAN relaxation of the defect in the dipole's cell, with a search for lower electronic states, in our DFT code, 14 runs (625 atoms): 32 to 62 s each on one H100.", "relaxations with a learned potential, and not DFT, 18 runs (577 to 625 atoms): 6 to 27 s each on one shared H100.", "r²SCAN relaxation of the host after the guest has left, in the dipole's cell, with a search for lower electronic states, in our DFT code, 3 runs (624 atoms): 30 to 32 s each on one H100.", "HSE06 single point of the defect in the dipole's cell, with a search for lower electronic states, in our DFT code, 3 runs (625 atoms): 59 to 62 s each on one H100.", "HSE06 single point of the host alone in the dipole's cell, with a search for lower electronic states, in our DFT code (624 atoms): 51 s on one H200.", "r²SCAN relaxation of carriers that the clean core traps, in the dipole's cell, with a search for lower electronic states, in our DFT code, 2 runs (624 atoms): 420 to 443 s each on 32 vCPUs (AMD EPYC).", "dielectric-dependent r²SCAN hybrid single point of the defect in the dipole's cell, with a search for lower electronic states, in our DFT code (625 atoms): 78 s on one H100.", "dielectric-dependent r²SCAN hybrid single point of the host alone in the dipole's cell, with a search for lower electronic states, in our DFT code (624 atoms): 70 s on one H100.", "r²SCAN relaxation of the host alone in the perfect supercell, with a search for lower electronic states, in our DFT code (576 atoms): 321 s on 32 vCPUs (AMD EPYC).", "r²SCAN relaxation of the defect in the perfect supercell, with a search for lower electronic states, in our DFT code, 28 runs (577 atoms): 28 to 72 s each on one H100.", "HSE06 single point of the defect in the perfect supercell, with a search for lower electronic states, in our DFT code, 5 runs (577 atoms): 53 to 56 s each on one H100.", "HSE06 single point of the host alone in the perfect supercell, with a search for lower electronic states, in our DFT code (576 atoms): 47 s on one H100.", "dielectric-dependent r²SCAN hybrid single point of the defect in the perfect supercell, with a search for lower electronic states, in our DFT code (577 atoms): 75 s on one H100.", "dielectric-dependent r²SCAN hybrid single point of the host alone in the perfect supercell, with a search for lower electronic states, in our DFT code (576 atoms): 56 s on one H200."]}